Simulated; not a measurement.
{"material": "amorphous SiO₂/largely crystalline HfO₂ with an oxide layer of 50% B and 50% Ce", "family": "dipole layers between amorphous silica and largely crystalline hafnia", "design": {"dopant": "B", "codopant": "Ce", "share": 50}, "added_cations_1e14_per_cm2": {"B": 3.63, "Ce": 3.63}, "method": "Learned potentials made this structure. NEP89 quenched the two films, and PET-MAD relaxed them, and then, with every mass set to 25 u, melted the middle of the stack at 5000 K, held it at 3200 K for 4.5 ps, cooled it to 1400 K in 9 ps and then to 100 K, and relaxed it. r²SCAN at 500 eV (PAW, Γ point, dipole correction) then relaxed it for up to 12 steps, towards 0.12 eV/Å. Atoms tagged 0 stayed where the potentials put them, and those tagged 2 moved as one body. The undoped stacks' and crystalline oxides' values were calculated beforehand in the DFT code, with the same PAW files. A threshold shift is the vacuum step of a blank, which is the same stack with a layer of HfO₂, less this stack's.", "check_against_measurements": "This method missed its check: for six elements, differences between mean shifts were 0.32 V off, where 0.25 was allowed and predicting no change gives 0.44. That supports a large change's direction, and not its size. The other quantities are unchecked. No measured shift was compared for B. No measured shift was compared for Ce.", "limits": "There is no silicon channel, gate metal or fixed charge, and the layer was put at the interface by hand. The potentials have no explicit long-range electrostatics. PET-MAD's energies favour large dipoles more than r²SCAN's do, so it probably exaggerates differences between layers. The slab's free faces can set its gap. The melt's height is fixed by an assumed volume for each oxide, which the added thickness mostly repeats.", "note": "This is one small glass. Its step scatters from glass to glass by 0.6 to 1.2 V, depending on the layer, so only the mean of many is a prediction. A state's shares are as the DFT code divides it among the atoms, and another division would give other shares.", "zero_of_the_shifts": "The blank only adds HfO₂ to HfO₂, which should shift nothing, yet its vacuum step lies 0.26 ± 0.05 V from that of the stack with no layer, for an unknown cause. So the zero of these shifts is unsure by about that much, and those from the blank were mostly more negative than the measured ones.", "threshold_shift_of_all_cells_V": {"mean": -0.518, "standard_error": 0.064, "cells": 124, "mean_from_the_stack_with_no_layer": -0.257}, "r2SCAN": {"vacuum_step_hafnia_less_silica_eV": -0.688, "slab_gap_eV": 0.976, "highest_filled_state_shares": {"O": 0.94, "Si": 0.0, "Hf": 0.06, "B": 0.0, "Ce": 0.0}, "lowest_empty_state_shares": {"O": 0.03, "Si": 0.0, "Hf": 0.0, "B": 0.0, "Ce": 0.97}, "threshold_shift_V": -0.328, "largest_force_left_eV_per_angstrom": 0.051, "dopants": {"B": {"effective_coordination_number": 2.99, "oxygen_bond_angstrom": 1.367, "share_of_its_oxygens_on_Si": 0.64, "share_of_its_oxygens_on_Hf": 0.36}, "Ce": {"effective_coordination_number": 4.65, "oxygen_bond_angstrom": 2.194, "share_of_its_oxygens_on_Si": 0.47, "share_of_its_oxygens_on_Hf": 0.65}}, "Si_O_Si_bridges": 39, "oxygens_on_one_Si": 18, "O_O_bonds": 0}, "structure_from_the_learned_potentials": {"cell_angstrom": [10.5, 10.5, 29.0], "elements": "O Si O O O Si Si Si Si O O Si O O O O Si O O O O O O Si O Si O O O O O Si O O O O Si O O Si O O Si O Si Si O O O Si Si Si Si O Si Si O Si O O O Si Si O O O O O O O O O O Hf O O O Hf Hf Hf O O O Hf O O O O Hf Hf Hf Hf O Hf Hf O O O O O Hf Hf O O O Hf Hf Hf O O O O O O O Hf O O O O O O O Hf O O Hf Hf Hf O O Hf O O O O Hf O O O O O O Hf O B O O O O Ce B B O O O Ce Ce Ce B O O O O O O", "tags": "1001110111111100000110001101011101111010101110000101000111010000011100012222111221212111111121221122212122212222111211122112121221112211221122121111111111111111111111", "positions_angstrom": [[2.189, 6.248, 16.007], [4.524, 10.298, 5.75], [1.972, 4.996, 6.296], [3.274, 0.068, 9.666], [3.333, 4.978, 13.917], [3.236, 9.546, 12.839], [3.104, 3.962, 6.866], [9.486, 5.542, 13.714], [5.894, 7.307, 9.92], [1.134, 9.114, 9.34], [9.207, 4.802, 12.314], [1.818, 10.181, 10.309], [2.779, 8.44, 13.908], [7.299, 4.201, 10.69], [4.598, 0.019, 7.388], [3.506, 0.895, 5.087], [0.924, 6.164, 6.761], [7.426, 4.479, 6.143], [9.435, 8.549, 8.46], [1.975, 2.972, 12.982], [6.384, 7.498, 11.442], [1.912, 10.171, 6.692], [0.801, 6.593, 8.33], [9.848, 1.529, 6.094], [0.46, 5.138, 14.387], [5.072, 9.923, 16.902], [3.828, 8.836, 5.526], [9.202, 2.383, 11.207], [4.62, 3.964, 6.199], [8.363, 0.802, 15.038], [4.763, 6.16, 9.872], [0.201, 7.819, 9.201], [3.237, 8.404, 8.044], [5.4, 7.276, 13.92], [7.446, 2.98, 13.098], [2.292, 6.303, 10.133], [5.935, 8.294, 12.762], [7.57, 10.186, 7.343], [6.32, 9.826, 17.895], [2.565, 8.672, 6.57], [0.795, 0.909, 10.536], [9.697, 3.078, 6.501], [8.266, 3.552, 11.827], [1.224, 1.062, 14.885], [2.592, 4.45, 12.586], [2.15, 1.126, 5.97], [9.974, 0.565, 7.407], [9.91, 5.659, 6.377], [6.497, 2.114, 6.73], [3.463, 5.236, 9.817], [7.138, 0.727, 6.16], [9.694, 0.857, 10.972], [8.919, 4.444, 6.849], [8.658, 4.427, 8.467], [4.135, 9.626, 8.673], [7.294, 4.879, 9.226], [5.378, 8.757, 9.346], [2.364, 1.753, 14.001], [6.092, 4.233, 8.345], [9.58, 10.439, 12.301], [2.488, 2.455, 6.866], [8.942, 10.105, 8.225], [6.124, 3.7, 6.802], [1.508, 7.546, 6.087], [8.492, 1.073, 5.315], [7.142, 6.516, 9.205], [8.825, 0.244, 9.72], [0.16, 7.103, 10.706], [3.309, 4.565, 8.331], [6.03, 0.002, 5.214], [0.724, 1.404, 5.237], [3.37, 4.256, 11.144], [3.599, 2.787, 22.095], [5.349, 3.904, 22.377], [0.102, 5.314, 21.895], [5.342, 5.275, 23.845], [1.858, 6.657, 19.729], [6.921, 0.19, 19.683], [7.021, 5.733, 19.812], [7.102, 1.321, 23.486], [7.099, 0.064, 21.904], [8.698, 9.354, 20.032], [1.848, 0.024, 23.858], [3.315, 4.579, 15.983], [7.096, 8.038, 22.087], [6.267, 6.834, 16.047], [1.932, 9.502, 20.251], [1.764, 3.588, 16.568], [0.274, 0.204, 19.756], [3.629, 0.205, 19.796], [0.198, 5.587, 19.832], [1.951, 2.869, 18.647], [3.587, 5.315, 21.895], [8.644, 2.954, 18.718], [8.852, 3.902, 22.379], [8.845, 5.277, 23.846], [7.014, 1.798, 18.227], [5.293, 4.177, 20.265], [8.854, 0.025, 23.856], [5.349, 0.025, 23.859], [5.346, 9.155, 22.386], [3.594, 5.713, 19.849], [3.596, 0.063, 21.902], [3.661, 1.894, 18.255], [0.101, 2.788, 22.097], [3.592, 6.566, 23.48], [1.849, 3.905, 22.383], [9.112, 8.03, 18.473], [0.1, 0.065, 21.898], [0.095, 8.039, 22.09], [5.353, 2.468, 23.906], [1.841, 7.718, 23.91], [8.289, 8.178, 16.447], [10.281, 6.448, 17.898], [5.084, 0.831, 15.982], [3.6, 1.318, 23.486], [8.76, 4.18, 20.313], [8.951, 6.704, 20.043], [7.318, 7.018, 18.153], [1.852, 2.467, 23.913], [5.347, 7.715, 23.908], [0.126, 9.357, 18.153], [9.072, 3.059, 16.688], [7.094, 6.568, 23.475], [0.081, 3.93, 18.569], [7.092, 5.314, 21.891], [5.382, 2.992, 18.631], [8.847, 9.156, 22.382], [0.101, 1.316, 23.486], [9.011, 1.331, 19.784], [0.796, 1.26, 17.927], [1.394, 7.108, 14.387], [7.103, 2.789, 22.092], [8.842, 7.718, 23.907], [5.29, 9.52, 20.297], [1.964, 4.16, 20.249], [1.845, 9.156, 22.383], [3.594, 8.038, 22.096], [3.633, 9.849, 17.703], [1.887, 1.49, 20.131], [1.846, 5.276, 23.857], [8.85, 2.468, 23.913], [0.535, 8.653, 15.364], [0.095, 6.57, 23.48], [3.222, 0.604, 13.268], [4.589, 2.074, 15.814], [7.05, 4.318, 18.364], [5.276, 6.7, 19.835], [5.34, 1.488, 20.042], [3.721, 4.581, 18.083], [7.578, 2.682, 15.205], [5.566, 7.661, 15.215], [1.286, 6.38, 11.023], [8.535, 4.971, 14.906], [9.804, 7.147, 13.633], [2.131, 9.38, 11.67], [1.47, 10.17, 16.61], [10.386, 4.826, 16.488], [9.071, 9.487, 14.167], [7.262, 7.358, 16.832], [7.191, 9.052, 13.408], [3.499, 2.438, 15.038], [5.234, 3.207, 16.288], [4.736, 9.284, 12.322], [1.51, 5.756, 12.26], [5.056, 8.832, 15.691]]}, "structure_after_r2SCAN": {"cell_angstrom": [10.5, 10.5, 29.0], "elements": "O Si O O O Si Si Si Si O O Si O O O O Si O O O O O O Si O Si O O O O O Si O O O O Si O O Si O O Si O Si Si O O O Si Si Si Si O Si Si O Si O O O Si Si O O O O O O O O O O Hf O O O Hf Hf Hf O O O Hf O O O O Hf Hf Hf Hf O Hf Hf O O O O O Hf Hf O O O Hf Hf Hf O O O O O O O Hf O O O O O O O Hf O O Hf Hf Hf O O Hf O O O O Hf O O O O O O Hf O B O O O O Ce B B O O O Ce Ce Ce B O O O O O O", "tags": "1001110111111100000110001101011101111010101110000101000111010000011100012222111221212111111121221122212122212222111211122112121221112211221122121111111111111111111111", "positions_angstrom": [[2.109, 6.549, 15.89], [4.524, 10.298, 5.75], [1.972, 4.996, 6.296], [3.263, 0.092, 9.634], [3.441, 5.106, 13.896], [3.167, 9.748, 12.794], [3.104, 3.962, 6.866], [9.416, 5.727, 13.631], [5.907, 7.342, 9.895], [1.136, 9.153, 9.302], [9.197, 4.914, 12.26], [1.78, 10.271, 10.243], [2.739, 8.651, 13.883], [7.259, 4.259, 10.69], [4.598, 0.019, 7.388], [3.506, 0.895, 5.087], [0.924, 6.164, 6.761], [7.426, 4.479, 6.143], [9.435, 8.549, 8.46], [1.946, 3.184, 12.99], [6.314, 7.581, 11.435], [1.912, 10.171, 6.692], [0.801, 6.593, 8.33], [9.848, 1.529, 6.094], [0.389, 5.38, 14.321], [5.052, 10.265, 16.839], [3.828, 8.836, 5.526], [9.189, 2.488, 11.136], [4.62, 3.964, 6.199], [8.339, 1.003, 15.078], [4.783, 6.2, 9.794], [0.217, 7.846, 9.182], [3.237, 8.404, 8.044], [5.314, 7.563, 13.879], [7.48, 3.079, 13.1], [2.328, 6.373, 10.096], [5.846, 8.506, 12.665], [7.57, 10.186, 7.343], [6.308, 10.152, 17.822], [2.565, 8.672, 6.57], [0.759, 1.01, 10.406], [9.697, 3.078, 6.501], [8.266, 3.641, 11.805], [1.148, 1.265, 14.84], [2.651, 4.62, 12.59], [2.15, 1.126, 5.97], [9.974, 0.565, 7.407], [9.91, 5.659, 6.377], [6.497, 2.114, 6.73], [3.482, 5.285, 9.788], [7.138, 0.727, 6.16], [9.68, 0.956, 10.914], [8.919, 4.444, 6.849], [8.658, 4.427, 8.467], [4.135, 9.626, 8.673], [7.29, 4.902, 9.215], [5.4, 8.789, 9.315], [2.318, 1.955, 13.992], [6.092, 4.233, 8.345], [9.594, 10.595, 12.277], [2.488, 2.455, 6.866], [8.942, 10.105, 8.225], [6.124, 3.7, 6.802], [1.508, 7.546, 6.087], [8.492, 1.073, 5.315], [7.167, 6.544, 9.21], [8.802, 0.267, 9.709], [0.202, 7.176, 10.702], [3.309, 4.565, 8.331], [6.03, 0.002, 5.214], [0.724, 1.404, 5.237], [3.405, 4.36, 11.151], [3.502, 3.215, 22.027], [5.252, 4.332, 22.308], [0.005, 5.742, 21.826], [5.245, 5.703, 23.777], [1.763, 7.058, 19.605], [6.834, 0.582, 19.613], [6.905, 6.114, 19.754], [7.004, 1.749, 23.418], [7.002, 0.492, 21.836], [8.602, 9.76, 19.946], [1.75, 0.453, 23.79], [3.246, 4.887, 15.949], [6.999, 8.466, 22.019], [6.083, 7.143, 16.035], [1.844, 9.914, 20.142], [1.658, 3.942, 16.525], [0.174, 0.579, 19.693], [3.545, 0.612, 19.737], [0.11, 5.986, 19.76], [1.86, 3.252, 18.602], [3.49, 5.743, 21.827], [8.548, 3.348, 18.677], [8.755, 4.331, 22.311], [8.748, 5.706, 23.778], [6.93, 2.177, 18.157], [5.208, 4.594, 20.19], [8.757, 0.453, 23.788], [5.252, 0.454, 23.791], [5.249, 9.584, 22.318], [3.503, 6.122, 19.781], [3.499, 0.491, 21.834], [3.566, 2.276, 18.202], [0.004, 3.216, 22.029], [3.495, 6.994, 23.412], [1.752, 4.333, 22.315], [8.964, 8.398, 18.409], [0.003, 0.493, 21.83], [-0.002, 8.467, 22.022], [5.256, 2.896, 23.838], [1.744, 8.146, 23.842], [8.15, 8.449, 16.306], [10.145, 6.81, 17.808], [5.153, 1.19, 15.953], [3.503, 1.746, 23.418], [8.665, 4.6, 20.24], [8.865, 7.122, 19.977], [7.208, 7.363, 18.086], [1.754, 2.896, 23.845], [5.25, 8.143, 23.84], [-0.008, 9.715, 18.055], [9.015, 3.338, 16.651], [6.997, 6.996, 23.407], [-0.016, 4.3, 18.511], [6.994, 5.742, 21.822], [5.294, 3.39, 18.574], [8.75, 9.584, 22.314], [0.004, 1.745, 23.418], [8.943, 1.737, 19.722], [0.781, 1.566, 17.847], [1.28, 7.392, 14.3], [7.006, 3.217, 22.024], [8.745, 8.146, 23.839], [5.188, 9.94, 20.211], [1.877, 4.579, 20.171], [1.748, 9.584, 22.315], [3.497, 8.467, 22.028], [3.605, 10.233, 17.617], [1.746, 1.907, 20.082], [1.748, 5.704, 23.789], [8.753, 2.896, 23.845], [0.431, 8.938, 15.261], [-0.002, 6.998, 23.412], [3.182, 0.8, 13.264], [4.536, 2.385, 15.803], [6.962, 4.697, 18.285], [5.179, 7.109, 19.767], [5.262, 1.9, 19.972], [3.65, 4.956, 18.016], [7.516, 2.869, 15.224], [5.452, 7.985, 15.163], [1.35, 6.491, 11.009], [8.455, 5.181, 14.826], [9.69, 7.344, 13.539], [2.021, 9.568, 11.671], [1.391, 10.451, 16.595], [10.282, 5.157, 16.426], [8.944, 9.668, 14.128], [7.126, 7.658, 16.757], [7.079, 9.341, 13.254], [3.385, 2.621, 15.092], [5.14, 3.554, 16.223], [4.628, 9.455, 12.18], [1.608, 5.951, 12.272], [5.002, 9.197, 15.601]]}, "run_times": ["melt and quench of 2 cells with the learned potential PET-MAD, 64 runs (166 atoms): 3,548 to 6,232 s each on 4 vCPUs (AMD EPYC, Intel Xeon).", "r²SCAN relaxation, 127 runs (166 atoms): 503 to 9,206 s each on 16 vCPUs (AMD EPYC, Intel Xeon).", "HSE06 single point, 4 runs (166 atoms): 653 to 1,732 s each on 16 vCPUs (AMD EPYC, Intel Xeon)."]}